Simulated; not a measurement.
{"formula": "Cs3PmTm2Te6", "space_group": "C2/m", "property": "refractive index and optical absorption", "method": {"name": "r²SCAN+rVV10 by independent particles, moved to HSE06's gap, without excitons, local fields, phonons or spin–orbit coupling", "program": "our DFT code", "known_error": "We have no test with 4f electrons held in the core, and in our tests on 54 other crystals with direct gaps over 1.2 eV, it missed the refractive index measured below the gap by 3% on average."}, "notes": ["If p, d or f levels of Te form a band edge, spin–orbit coupling mixes them, which can brighten a weak or forbidden transition, though not one that parity forbids. The 4f electrons of Pm and Tm are held in the core, so every transition from or to them is missing, and the real crystal can absorb light below these onsets.", "The onsets share the error of HSE06's gap. In our tests on six semiconductors with 4f electrons in the core, HSE06's gap was narrower than the measured one, mostly an edge of absorption, by 0.35 eV on average and by up to 0.6.", "Coordinates of k are in the reciprocal axes of the conventional cell.", "The remaining notes are on the crystal's structure and ground state.", "Pm and Tm are calculated as trivalent, with their 4f electrons held in the core, so those moments and levels are left out. Their PAW files are pslibrary's, regenerated with an added f projector that was set by agreement with VASP.", "Tm's empty 4f level may really lie below the conduction band, and narrow the gap.", "The gap in r²SCAN+rVV10 is typically 20 to 30% too narrow, by our tests.", "With spin–orbit coupling a gap in r²SCAN+rVV10 is usually too narrow, so it needn't be nearer the real one than the gap without.", "The ground state's values with spin–orbit coupling are our DFT code's without it, plus the changes that VASP finds in r²SCAN, since our DFT code can't add it with our PAW files that hold 4f electrons in the core."], "caution": "Some of these results are doubtful; see the notes after them.", "values": {"refractive_index_at_long_wavelengths": 2.47, "electronic_permittivity": 6.11, "refractive_index_at_589_nm": 2.76, "refractive_index_at_589_nm_by_polarisation": {"perpendicular to the ab plane": 2.62, "along b": 2.82, "along a": 2.82}, "birefringence_at_long_wavelengths": 0.112, "birefringence_at_589_nm": 0.209, "abbe_number": null, "onset_of_direct_absorption_at_1_per_μm_eV": 2.79, "onset_above_band_gap_eV": 0.89, "onset_of_direct_absorption_at_10_per_μm_eV": 2.89, "direct_absorption_at_589_nm_per_μm": 0, "efficiency_of_an_ideal_solar_cell_0.5_μm_thick_by_direct_absorption_percent": 5.0}, "structure": {"cell": {"a": 7.785, "b": 13.483, "c": 9.227, "beta": 106.34}, "sites": [["Cs", "2a", 0, 0, 0], ["Cs", "4g", 0, 0.3369, 0], ["Pm", "2d", 0, 0.5, 0.5], ["Tm", "4h", 0, 0.167, 0.5], ["Te", "4i", 0.2207, 0, 0.69], ["Te", "8j", 0.2352, 0.3287, 0.6916]], "relaxed_in": "r²SCAN+rVV10", "starting_structure": "a calculated one from the Alexandria database"}, "ground_state": {"method": "r²SCAN+rVV10", "program": "our DFT code", "energy_above_hull_meV_per_atom": 3, "magnetic_order_without_4f_moments": "none"}, "notes_on_the_results": {"notes": ["Every transition is moved up by 0.43 eV, which makes the least direct gap 2.53 eV, as in HSE06. The band gap in HSE06 is 1.89 eV, and without phonons nothing is absorbed between the two.", "The transition across r²SCAN+rVV10's least direct gap, at a point near k = (0.5, 0.32, −0.46), is weak: its Kane energy 2|p|²/m is 0.01 eV, as a mean over polarisations. The first transition at that point whose mean Kane energy is 1 eV or more lies 0.36 eV higher.", "The polarisations' onsets lie close together: their spread, from where one reaches 1 per μm to where all do, is 0.01 eV.", "Up to 10 eV, the mean ε₂, smoothed by 0.1 eV, has peaks of 9.8 at 3.2 eV, 8.8 at 5.3 eV and 8.1 at 6.2 eV.", "The mean index rises by 0.3565 from 656 to 486 nm, for an Abbe number of 4.9, which doesn't count, since the crystal absorbs at or near those wavelengths.", "Sunlight (AM1.5G) offers 17.2 mA/cm² above the band gap of 1.89 eV, of which a film 500 nm thick on a mirror, with no reflection at its front, absorbs 3.5 by direct transitions. With only the radiative loss of a perfect absorber with that gap, a film's efficiency would be 5.0%. With so indirect a gap a real film also absorbs with a phonon's help, as silicon does, and could be far more efficient.", "Spin–orbit coupling, which is left out, narrows the least direct gap by an estimated 0.13 eV, and may move the onsets by as much.", "The remaining notes are on the crystal's structure and ground state.", "The ground state's band edges weren't searched for again with spin–orbit coupling, so its gap with that may be too wide."]}, "run_times": {"this_property": ["Our DFT code, HSE06 single point with band energies (12 atoms, 3×3×3 k-mesh, bands at 7 k-points): 2.7 min on 16 vCPUs (AMD EPYC).", "Our DFT code, r²SCAN+rVV10 single point with independent-particle optics (12 atoms, 45 k-points, 171 bands, k·p interpolation between the k-points): 4.2 min on 4 vCPUs (Intel Xeon).", "Our DFT code, r²SCAN+rVV10 single point with independent-particle optics (12 atoms, 45 k-points, 1 k-point for the optics, 41 empty bands): 87 s on 4 vCPUs (Intel Xeon).", "Together these used 66 vCPU-minutes."]}}